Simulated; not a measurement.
{"formula": "SrMo(BO3)2", "space_group": "R-3", "property": "magnetocrystalline anisotropy and orbital moments", "method": {"name": "r²SCAN with spin–orbit coupling, in the projected form, by second variation, and then self-consistently", "program": "dft", "known_error": "Our tests hardly cover such a crystal, and so don't give its error. r²SCAN has no unique form for spins that can tilt. On 60 random magnets with small cells, in the DFT code but with older PAW data and coarser k-meshes, the spin–orbit part in its multicollinear form, which we trust less, differed from the projected form's by a median of 21%, and had the other sign for 6."}, "notes": ["These values belong to the calculated collinear order, which may well not be the real one, and another order would have others.", "With 4d and 5d ions we have set three insulators against measurements, whose sizes are uncertain by a factor of two or three. For SrRu₂O₆ and NaOsO₃ r²SCAN gave the measured easy axis, but a smaller size, by up to about five times, or fifteen with canting left out. For (NH₄)₂ReF₆, with rubidium standing in for its ammonium, it gave about twice the size that a powder's susceptibility suggests, and the other sign.", "The anisotropy is for 0 K, and includes the dipolar energy. We haven't tested the orbital moments against measurements.", "The remaining notes are on the crystal's structure and ground state.", "The gap in r²SCAN+U may be too narrow, but a U on Mo or W can also open a gap in a crystal that is really a metal.", "r²SCAN+U can choose the wrong magnetic order, or give one to a crystal that really has none."], "caution": "Some of these results are doubtful; see the notes after them.", "values": {"anisotropy_constant_MJ_per_m3": -4.02, "anisotropy_energy_meV_per_magnetic_atom": -3.0, "easy_plane_at_right_angles_to": "c", "direction_is_clear_of_the_known_error": null, "spin_magnetisation_T": 0.2, "orbital_moments_μB": {"spins along c": {"Mo": -0.052}, "spins along a": {"Mo": -0.125}}}, "structure": {"cell": {"a": 4.938, "c": 16.734}, "sites": [["Sr", "3a", 0, 0, 0], ["Mo", "3b", 0, 0, 0.5], ["B", "6c", 0, 0, 0.2363], ["O", "18f", 0.034, 0.4151, 0.9053]], "relaxed_in": "r²SCAN+U (U = 2.7 eV on Mo)", "starting_structure": "a calculated one from the Alexandria database"}, "ground_state": {"method": "r²SCAN+U", "program": "dft", "energy_above_hull_meV_per_atom": 39, "magnetic_order": "ferromagnetic", "kind_of_order_is_decided_in_this_method": false}, "notes_on_the_results": {"notes": ["These values may be far off, even in sign, since it is an insulator whose Mo has 2 of one spin's d orbitals, and none of the other's, over 80% full.", "Spin–orbit coupling is added to the collinear state by second variation, and then self-consistently. In r²SCAN the spin moments within atomic spheres are Mo 1.15 μB. This calculation leaves out the U, so its moments and gap differ from the ground state's. Without spin–orbit coupling, and on a rough k-mesh, the gap is about 0.2 eV. With the coupling, the narrowest in the self-consistent runs is 0.22 eV.", "The spins come out lying in the plane at right angles to c. Along c they cost 2.96 meV per magnetic atom more, so K = −4.02 MJ/m³.", "In meV per magnetic atom, the energy along a less that along c is made of −2.97 from spin–orbit coupling in second variation, +0.01 from making it self-consistent and +0.00 from the dipolar fields between the atoms (without a sample's shape). Half the change in each element's spin–orbit energy is Sr +0.01, Mo −2.83, B +0.00, O −0.06. That splits what two elements cause together equally between them, and would add up to the first part if second order were exact.", "Orbital moments are means over a site's atoms, projected on orthogonalised (Löwdin) atomic orbitals, in second variation, and positive where parallel to the atom's spin.", "The anisotropy field 2|K|/M would be 51.1 T, but no field, magnetic hardness or energy product is given as a value where μ₀M is under 0.2 T.", "The dipolar part is summed over the spin density of the run without spin–orbit coupling. It leaves out each atom's field on itself, taking an atom to be all the points that lie nearest to it. With touching spheres as the atoms, it would be −0.01 meV per magnetic atom, in place of +0.00.", "In its projected form, r²SCAN sees the spin density only along the direction that is being tested, so a tilt of the spins away from that direction has no exchange field.", "The finest k-mesh has 1,568 points, with a smearing of 0.05 eV. The directions are compared by their free energies at that smearing. The PAW data and the cutoff, of 594 eV, are the defaults of the DFT code.", "The remaining notes are on the crystal's structure and ground state.", "The magnetic order is undecided, since the lowest states are too close to rank with confidence.", "The gap depends on the order: in r²SCAN+U and on the same k-points, another state, with opposed spins and no net moment, has a gap that is 0.10 eV wider."]}, "run_times": {"this_property": ["r²SCAN single point, 2 runs (10 atoms, spin-polarised): 5 s (81 k-points) and 6 s (196 k-points) on 8 vCPUs (Intel Xeon).", "NumPy and SciPy, dipolar sum over the spin density: 4 s on 8 vCPUs (Intel Xeon).", "r²SCAN single point with force-theorem magnetic anisotropy, continued from the converged state (10 atoms, 196 k-points, 1,568-point k-mesh for the non-self-consistent bands, spin-polarised): 52 s on 8 vCPUs (Intel Xeon).", "r²SCAN+SOC single point, 2 runs (10 atoms, 1,568 k-points, non-collinear): 90 s to 5.2 min each on 8 vCPUs (Intel Xeon).", "Together these used 62 vCPU-minutes."]}}